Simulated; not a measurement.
{"formula": "Mg3Fe2O5", "space_group": "P-1", "property": "effective masses", "method": {"name": "r²SCAN+U without spin–orbit coupling or phonons, as the bare bands' conductivity masses, averaged over each edge's carriers at 300 K", "program": "The DFT code and BoltzTraP2 26.3.1"}, "notes": ["A carrier's mass is the harmonic mean over directions.", "The distance to the next band is the least at one k-point, among the states within 0.1 eV of the edge.", "The moments are held in their order, which a real crystal may have lost at 300 K. Another order, even of nearly the same energy, can halve or double a heavy mass.", "Values are capped at 50 mₑ. A heavier mass is only rough, and the interpolation's noise can make it far too light.", "These masses can depend strongly on the U, and with the same U two codes differed by a quarter in one of our tests. Real carriers in such a crystal may hop as small polarons, which are left out.", "The remaining notes are on the crystal's structure and ground state.", "The crystal's structure is within 0.1 Å of space group C2/m.", "In our tests on oxides, the gap in r²SCAN with a U missed measured ones by 0.5 eV on average, and was about as often too wide as too narrow.", "r²SCAN+U can choose the wrong magnetic order, or give one to a crystal that really has none."], "caution": "Some of these results are doubtful; see the notes after them.", "structure": {"cell": {"a": 4.204, "b": 5.233, "c": 5.254, "alpha": 80.08, "beta": 65.77, "gamma": 66.64}, "sites": [["Mg", "1a", 0, 0, 0], ["Mg", "2i", 0.2025, 0.3952, 0.1967], ["Fe", "2i", 0.4016, 0.7956, 0.4025], ["O", "1d", 0.5, 0, 0], ["O", "2i", 0.0914, 0.2129, 0.6031], ["O", "2i", 0.2897, 0.6112, 0.8141]], "relaxed_in": "r²SCAN+U (U = 2.5 eV on Fe)", "starting_structure": "a calculated one from the Materials Project"}, "values": {"electron_mass_mₑ": 0.4, "electron_masses_by_direction_mₑ": {"at 14° from [1−1−1]": 0.38, "at 8° from [1−11]": 0.4, "at 31° from a": 0.44}, "electron_density_of_states_mass_mₑ": 0.39, "effective_density_of_conduction_states_at_300_K_per_cm3": 6e+18, "distance_to_the_next_conduction_band_of_its_spin_eV": 0.26, "hole_mass_mₑ": 13, "hole_masses_by_direction_mₑ": {"along [1−10]": 4.9, "at 20° from [11−1]": "over 50", "at 18° from c": "over 50"}, "hole_density_of_states_mass_mₑ": 16, "effective_density_of_valence_states_at_300_K_per_cm3": 1.6e+21, "distance_to_the_next_valence_band_of_its_spin_eV": 0.33}, "ground_state": {"method": "r²SCAN+U", "program": "dft", "energy_above_hull_meV_per_atom": 16, "magnetic_order": "antiferromagnetic"}, "notes_on_the_results": {"notes": ["Holes: 4.90 mₑ along [1−10], 76 at 20° from [11−1] and 150 at 18° from c, with a harmonic mean of 13.4. Their density-of-states mass, with all bands and valleys, is 16.1 mₑ. At the edge's own wavevector, the next band of its spin lies 0.45 eV lower. Among the states within 0.1 eV of the edge, that vertical distance falls to about 0.33 eV.", "The magnetic cell is twice as large as the crystal's primitive cell. That folds the bands, so the next band can be the same one, brought from another wavevector.", "The remaining notes are on the crystal's structure and ground state.", "Learned potentials relaxed some other structures of this formula and put them higher, and DFT didn't calculate them, so one may still be lower.", "The lowest calculated mixture of competing phases rests on the fitted energy of Fe, with which that metal's compounds are usually off by 0.1 eV for each of its atoms, and seldom by over 0.3. Alloys and other metal-rich compounds of Fe are left out in r²SCAN+U, and one of them might lower the mixture."], "on_the_method": {"known_error": "We have no test on magnets or on bands as narrow as its holes', whose masses depend strongly on the functional and the U, and whose real carriers often hop as small polarons."}}, "run_times": {"this_property": ["r²SCAN+U single point with band energies, 6 runs (20 atoms, 320 k-points, spin-polarised): from 26 s (bands at 1 k-point) to 43 s (bands at 320 k-points) on 16 vCPUs (AMD EPYC), summing to 3.8 min.", "BoltzTraP2, band interpolation and Boltzmann transport (20 atoms, 10 bands, 590 irreducible k-points): 14 s on 4 vCPUs (AMD EPYC).", "Together these used 61 vCPU-minutes."]}}